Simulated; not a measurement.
{"formula": "GdAuSe2", "space_group": "P-42_1m", "property": "magnetic ground state among collinear orders", "method": {"name": "r²SCAN", "program": "dft", "known_error": "On compounds whose moments are Gd's in our tests, it told rightly whether a magnet has a net moment or is an antiferromagnet in 74 of 88, and gave a net moment to 14 of the 68 antiferromagnets. Its competing phases and elements may have used any of our builds. Put on one zero, their energies agreed within 0.13 meV per atom in nine of ten, but about one magnetic run in fifty ended in another state."}, "notes": ["The moments are spins alone, and a site's is that within a sphere whose radius is about 0.4 of its atom's shortest bond.", "The values with spin–orbit coupling rest on a further run, with no atom moved and the spins started along c. All the others leave it out."], "caution": "Some of these results are doubtful; see the notes after them.", "values": {"magnetic_order": "antiferromagnetic", "kind_of_order_is_decided_in_this_method": true, "net_moment_μB_per_formula_unit": 0.0, "site_moments_μB": {"Gd": [6.98, -6.98]}, "with_spin_orbit": {"sizes_of_spin_moments_μB": {"Gd": 6.95}}, "without_it_on_the_same_k_points": {"sizes_of_spin_moments_μB": {"Gd": 6.97}}, "list_of_orders": [{"order": "the ground state's order (spins opposed in all of the Gd–Gd pairs at 4.52 Å, half at 4.99 Å, half at 5.43 Å and all at 6.61 Å)", "energy_meV_per_magnetic_atom": -1.1}, {"order": "spins opposed in all of the Gd–Gd pairs at 4.52 Å, half at 4.99 Å, half at 5.43 Å and half at 6.61 Å", "energy_meV_per_magnetic_atom": -1.1}, {"order": "spins opposed in all of the Gd–Gd pairs at 4.52 Å, all at 4.99 Å, none at 5.43 Å and none at 6.61 Å", "energy_meV_per_magnetic_atom": -0.7}, {"order": "spins opposed in none of the Gd–Gd pairs at 4.52 Å, half at 4.99 Å, half at 5.43 Å and half at 6.61 Å", "energy_meV_per_magnetic_atom": -0.2}, {"order": "parallel spins", "energy_meV_per_magnetic_atom": 0}]}, "structure": {"cell": {"a": 6.609, "c": 4.517}, "sites": [["Gd", "2c", 0, 0.5, 0.1935], ["Au", "2a", 0, 0, 0], ["Se", "4e", 0.2001, 0.7001, 0.7149]], "relaxed_in": "r²SCAN", "starting_structure": "a calculated one from the Alexandria database"}, "ground_state": {"method": "r²SCAN", "program": "dft", "energy_above_hull_meV_per_atom": 83}, "notes_on_the_results": {"notes": ["By their coarse meshes of k-points, the list's energies can be several meV off.", "Another structure of this formula, one built by analogy with a form of GdCuSe₂, in space group Pbcm, lies 18 meV per atom below the crystal.", "Spins are opposed in all of the Gd–Gd pairs at 4.52 Å and in half at 4.99 Å. The spins form (111) layers 1.3 to 2.0 Å apart, two up and two down.", "This is the lowest state found from eight collinear starts. The list's distances and energies, per Gd, are from rougher runs with fewer k-points, on the structure relaxed from parallel spins. With the full k-points, and relaxed only where that promised a gain, this state lies 1.0 meV per Gd below parallel spins. Relaxing this order promised next to no gain, so its structure is the one to which the parallel start relaxed. The list leaves out further states, from 0.0 up.", "At its size, the gap in r²SCAN is typically 20 to 40% too narrow, by our tests, and can be under half the real one."]}}